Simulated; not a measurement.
{"material": "amorphous Be₀.₇Ta₀.₃O₀.₈₈N₀.₃₈ on 4H-SiC", "family": "amorphous insulators on GaN and silicon carbide", "design": {"channel": "4H-SiC", "host": "Be", "guest": "Ta", "share": 0.3, "nitrogen": 0.3}, "what": "one periodic stack of amorphous Be₀.₇Ta₀.₃O₀.₈₈N₀.₃₈ and 4H-SiC(0001), with two interfaces", "formula": "Be38Ta16C120H24N24O54Si120", "method": "Quenched from the melt with the learned potential PET-MAD, and partly relaxed in r²SCAN with the channel's inner planes held. The barriers use this stack's line-up, HSE06 edges for the channel, and dielectric-dependent PBE0 edges for the vibrating glass. The channel is two mirrored halves, whose backs are capped with hydrogen and face each other across a gap.", "check_against_measurements": {"summary": "Barriers for holes were compared with 18 photoemission values from three groups, mostly of simple oxides on GaN. A change of insulator within one group's values was 0.63 eV off, against 1.03 eV for predicting no change, but among the metal oxides alone it was hardly better than predicting no change. Barriers for electrons failed the same check (1.6 eV off, no better than no change), and oxynitrides, the interface's own dipole and the other properties are unchecked.", "properties": {"barrier for holes": {"bar": "missed, with an error in a change of 0.63 eV, where 0.5 was allowed and predicting no change gives 1.03", "least_change_taken_as_resolved": "0.65 eV"}}, "failed": {"barrier for electrons": "an error in a change of 1.63 eV, against a bar of 0.50 and 1.60 for predicting no change"}}, "known_limit": "Against 12 measured cases on GaN and SiC, ten of this method's conduction edges were within about 0.8 eV, as often high as low. MgO's was about 3 eV too low, and that of an oxide of Al and Ti 1.5 eV too high. So a change in the barrier for electrons between insulators was no better than predicting none.", "caveats": ["By our own rule, a cell is partly crystallised if its cations' strongest Bragg peak is over half a perfect crystal's. Glassy ones have 0.15 to 0.4 of it, and some lie between.", "The hybrid's gaps of these glasses can miss those of real films by about 2 eV either way. Silica's is 9.9 eV against a measured 8.9 (Afanas'ev and Stesmans, 2000), and MgO's barriers on GaN are 2.3 eV for holes and 0.1 for electrons, against a measured 1.2 and 2.8 (Supardan and colleagues, 2019)."], "quench_ps": 14.1, "partly_crystallised": false, "strongest_bragg_peak_of_the_cations": 0.215, "barriers_ev": {"electrons": -0.019, "holes": 1.594}, "r2scan_gap_at_one_k_point_ev": 2.45, "largest_force_left_ev_angstrom": 0.09, "structure_from_learned_potential": {"lattice_angstrom": [[9.228, 5.328, 0.0], [-9.228, 5.328, 0.0], [0.0, 0.0, 44.041]], "sites_fractional": [["Si", 0.002, 0.5008, 0.6204], ["Si", 0.1788, 0.8409, 0.628], ["Si", 0.9965, 0.9963, 0.6214], ["Si", 0.163, 0.3303, 0.6235], ["Si", 0.3257, 0.661, 0.6234], ["Si", 0.3404, 0.1717, 0.6222], ["Si", 0.4964, 0.4972, 0.6206], ["Si", 0.6646, 0.8332, 0.6226], ["Si", 0.5046, 0.0056, 0.622], ["Si", 0.6729, 0.3356, 0.6216], ["Si", 0.8363, 0.6641, 0.6222], ["Si", 0.8343, 0.1663, 0.6215], ["C", 0.1671, 0.6717, 0.6088], ["C", 0.3361, 0.0033, 0.6088], ["C", 0.1679, 0.1657, 0.6093], ["C", 0.3301, 0.4974, 0.6077], ["C", 0.4963, 0.8323, 0.6091], ["C", 0.5051, 0.3356, 0.6076], ["C", 0.6677, 0.6657, 0.6089], ["C", 0.8325, 0.9991, 0.6073], ["C", 0.6698, 0.1689, 0.6071], ["C", 0.8352, 0.5004, 0.6069], ["C", 0.0051, 0.833, 0.6103], ["C", 0.0007, 0.3329, 0.6074], ["Si", 0.1672, 0.6688, 0.5657], ["Si", 0.333, 0.9996, 0.5657], ["Si", 0.1669, 0.1667, 0.5656], ["Si", 0.3321, 0.4995, 0.5651], ["Si", 0.4989, 0.833, 0.5657], ["Si", 0.5009, 0.3335, 0.5647], ["Si", 0.6669, 0.6666, 0.5654], ["Si", 0.833, 0.9998, 0.5648], ["Si", 0.6672, 0.1671, 0.5647], ["Si", 0.8334, 0.4999, 0.5645], ["Si", 0.0019, 0.8331, 0.566], ["Si", 0.0004, 0.3332, 0.5649], ["C", 0.1667, 0.5, 0.5509], ["C", 0.3333, 0.8333, 0.5509], ["C", 0.1667, 1.0, 0.5509], ["C", 0.3333, 0.3333, 0.5509], ["C", 0.5, 0.6667, 0.5509], ["C", 0.5, 0.1667, 0.5509], ["C", 0.6667, 0.5, 0.5509], ["C", 0.8333, 0.8333, 0.5509], ["C", 0.6667, 1.0, 0.5509], ["C", 0.8333, 0.3333, 0.5509], ["C", 0.0, 0.6667, 0.5509], ["C", 0.0, 0.1667, 0.5509], ["Si", 0.1667, 0.5, 0.5079], ["Si", 0.3333, 0.8333, 0.5079], ["Si", 0.1667, 1.0, 0.5079], ["Si", 0.3333, 0.3333, 0.5079], ["Si", 0.5, 0.6667, 0.5079], ["Si", 0.5, 0.1667, 0.5079], ["Si", 0.6667, 0.5, 0.5079], ["Si", 0.8333, 0.8333, 0.5079], ["Si", 0.6667, 1.0, 0.5079], ["Si", 0.8333, 0.3333, 0.5079], ["Si", 0.0, 0.6667, 0.5079], ["Si", 0.0, 0.1667, 0.5079], ["C", 0.1667, 0.6667, 0.4936], ["C", 0.3333, 0.0, 0.4936], ["C", 0.1667, 0.1667, 0.4936], ["C", 0.3333, 0.5, 0.4936], ["C", 0.5, 0.8333, 0.4936], ["C", 0.5, 0.3333, 0.4936], ["C", 0.6667, 0.6667, 0.4936], ["C", 0.8333, 0.0, 0.4936], ["C", 0.6667, 0.1667, 0.4936], ["C", 0.8333, 0.5, 0.4936], ["C", 0.0, 0.8333, 0.4936], ["C", 0.0, 0.3333, 0.4936], ["Si", 0.1667, 0.6667, 0.4507], ["Si", 0.3333, 0.0, 0.4507], ["Si", 0.1667, 0.1667, 0.4507], ["Si", 0.3333, 0.5, 0.4507], ["Si", 0.5, 0.8333, 0.4507], ["Si", 0.5, 0.3333, 0.4507], ["Si", 0.6667, 0.6667, 0.4507], ["Si", 0.8333, 0.0, 0.4507], ["Si", 0.6667, 0.1667, 0.4507], ["Si", 0.8333, 0.5, 0.4507], ["Si", 0.0, 0.8333, 0.4507], ["Si", 0.0, 0.3333, 0.4507], ["C", 1.0, 0.5, 0.4366], ["C", 0.1667, 0.8333, 0.4366], ["C", 0.0, 0.0, 0.4366], ["C", 0.1667, 0.3333, 0.4366], ["C", 0.3333, 0.6667, 0.4366], ["C", 0.3333, 0.1667, 0.4366], ["C", 0.5, 0.5, 0.4366], ["C", 0.6667, 0.8333, 0.4366], ["C", 0.5, 1.0, 0.4366], ["C", 0.6667, 0.3333, 0.4366], ["C", 0.8333, 0.6667, 0.4366], ["C", 0.8333, 0.1667, 0.4366], ["Si", 1.0, 0.5, 0.3936], ["Si", 0.1667, 0.8333, 0.3936], ["Si", 0.0, 0.0, 0.3936], ["Si", 0.1667, 0.3333, 0.3936], ["Si", 0.3333, 0.6667, 0.3936], ["Si", 0.3333, 0.1667, 0.3936], ["Si", 0.5, 0.5, 0.3936], ["Si", 0.6667, 0.8333, 0.3936], ["Si", 0.5, 1.0, 0.3936], ["Si", 0.6667, 0.3333, 0.3936], ["Si", 0.8333, 0.6667, 0.3936], ["Si", 0.8333, 0.1667, 0.3936], ["C", 0.1667, 0.6667, 0.3792], ["C", 0.3333, 0.0, 0.3792], ["C", 0.1667, 0.1667, 0.3792], ["C", 0.3333, 0.5, 0.3792], ["C", 0.5, 0.8333, 0.3792], ["C", 0.5, 0.3333, 0.3792], ["C", 0.6667, 0.6667, 0.3792], ["C", 0.8333, 0.0, 0.3792], ["C", 0.6667, 0.1667, 0.3792], ["C", 0.8333, 0.5, 0.3792], ["C", 0.0, 0.8333, 0.3792], ["C", 0.0, 0.3333, 0.3792], ["H", 0.1667, 0.6667, 0.3549], ["H", 0.3333, 0.0, 0.3549], ["H", 0.1667, 0.1667, 0.3549], ["H", 0.3333, 0.5, 0.3549], ["H", 0.5, 0.8333, 0.3549], ["H", 0.5, 0.3333, 0.3549], ["H", 0.6667, 0.6667, 0.3549], ["H", 0.8333, 0.0, 0.3549], ["H", 0.6667, 0.1667, 0.3549], ["H", 0.8333, 0.5, 0.3549], ["H", 0.0, 0.8333, 0.3549], ["H", 0.0, 0.3333, 0.3549], ["Si", 0.9998, 0.5033, 0.9997], ["Si", 0.1624, 0.8334, 0.9972], ["Si", 0.0033, 0.0069, 0.9999], ["Si", 0.169, 0.3358, 0.9997], ["Si", 0.3338, 0.6687, 0.0002], ["Si", 0.3348, 0.1736, 0.0011], ["Si", 0.5017, 0.5027, 0.0023], ["Si", 0.67, 0.8365, 0.9997], ["Si", 0.501, 0.0059, 0.9964], ["Si", 0.664, 0.3351, 0.0006], ["Si", 0.8307, 0.6667, 0.0017], ["Si", 0.832, 0.1718, 0.9978], ["C", 0.1663, 0.67, 0.0137], ["C", 0.3319, 0.0007, 0.0121], ["C", 0.1674, 0.1701, 0.0152], ["C", 0.334, 0.5026, 0.0148], ["C", 0.5019, 0.8386, 0.0123], ["C", 0.5002, 0.3359, 0.0161], ["C", 0.6671, 0.6709, 0.0157], ["C", 0.8347, 0.0054, 0.0129], ["C", 0.6652, 0.1677, 0.0137], ["C", 0.8339, 0.5013, 0.0147], ["C", 0.9988, 0.8358, 0.0135], ["C", 0.9999, 0.3357, 0.0134], ["Si", 0.1664, 0.6675, 0.0568], ["Si", 0.3333, 0.9996, 0.0561], ["Si", 0.1668, 0.1674, 0.0575], ["Si", 0.3332, 0.5002, 0.0574], ["Si", 0.5005, 0.8349, 0.0563], ["Si", 0.5, 0.3334, 0.0579], ["Si", 0.6668, 0.6676, 0.0578], ["Si", 0.8336, 0.0013, 0.0566], ["Si", 0.6661, 0.1663, 0.0566], ["Si", 0.8336, 0.4999, 0.0574], ["Si", 0.0003, 0.834, 0.0568], ["Si", 0.9995, 0.3335, 0.0566], ["C", 0.1667, 0.5, 0.0713], ["C", 0.3333, 0.8333, 0.0713], ["C", 0.1667, 1.0, 0.0713], ["C", 0.3333, 0.3333, 0.0713], ["C", 0.5, 0.6667, 0.0713], ["C", 0.5, 0.1667, 0.0713], ["C", 0.6667, 0.5, 0.0713], ["C", 0.8333, 0.8333, 0.0713], ["C", 0.6667, 1.0, 0.0713], ["C", 0.8333, 0.3333, 0.0713], ["C", 0.0, 0.6667, 0.0713], ["C", 0.0, 0.1667, 0.0713], ["Si", 0.1667, 0.5, 0.1143], ["Si", 0.3333, 0.8333, 0.1143], ["Si", 0.1667, 1.0, 0.1143], ["Si", 0.3333, 0.3333, 0.1143], ["Si", 0.5, 0.6667, 0.1143], ["Si", 0.5, 0.1667, 0.1143], ["Si", 0.6667, 0.5, 0.1143], ["Si", 0.8333, 0.8333, 0.1143], ["Si", 0.6667, 1.0, 0.1143], ["Si", 0.8333, 0.3333, 0.1143], ["Si", 0.0, 0.6667, 0.1143], ["Si", 0.0, 0.1667, 0.1143], ["C", 0.1667, 0.6667, 0.1287], ["C", 0.3333, 0.0, 0.1287], ["C", 0.1667, 0.1667, 0.1287], ["C", 0.3333, 0.5, 0.1287], ["C", 0.5, 0.8333, 0.1287], ["C", 0.5, 0.3333, 0.1287], ["C", 0.6667, 0.6667, 0.1287], ["C", 0.8333, 0.0, 0.1287], ["C", 0.6667, 0.1667, 0.1287], ["C", 0.8333, 0.5, 0.1287], ["C", 0.0, 0.8333, 0.1287], ["C", 0.0, 0.3333, 0.1287], ["Si", 0.1667, 0.6667, 0.1715], ["Si", 0.3333, 0.0, 0.1715], ["Si", 0.1667, 0.1667, 0.1715], ["Si", 0.3333, 0.5, 0.1715], ["Si", 0.5, 0.8333, 0.1715], ["Si", 0.5, 0.3333, 0.1715], ["Si", 0.6667, 0.6667, 0.1715], ["Si", 0.8333, 0.0, 0.1715], ["Si", 0.6667, 0.1667, 0.1715], ["Si", 0.8333, 0.5, 0.1715], ["Si", 0.0, 0.8333, 0.1715], ["Si", 0.0, 0.3333, 0.1715], ["C", 1.0, 0.5, 0.1857], ["C", 0.1667, 0.8333, 0.1857], ["C", 0.0, 0.0, 0.1857], ["C", 0.1667, 0.3333, 0.1857], ["C", 0.3333, 0.6667, 0.1857], ["C", 0.3333, 0.1667, 0.1857], ["C", 0.5, 0.5, 0.1857], ["C", 0.6667, 0.8333, 0.1857], ["C", 0.5, 1.0, 0.1857], ["C", 0.6667, 0.3333, 0.1857], ["C", 0.8333, 0.6667, 0.1857], ["C", 0.8333, 0.1667, 0.1857], ["Si", 1.0, 0.5, 0.2287], ["Si", 0.1667, 0.8333, 0.2287], ["Si", 0.0, 0.0, 0.2287], ["Si", 0.1667, 0.3333, 0.2287], ["Si", 0.3333, 0.6667, 0.2287], ["Si", 0.3333, 0.1667, 0.2287], ["Si", 0.5, 0.5, 0.2287], ["Si", 0.6667, 0.8333, 0.2287], ["Si", 0.5, 1.0, 0.2287], ["Si", 0.6667, 0.3333, 0.2287], ["Si", 0.8333, 0.6667, 0.2287], ["Si", 0.8333, 0.1667, 0.2287], ["C", 0.1667, 0.6667, 0.243], ["C", 0.3333, 0.0, 0.243], ["C", 0.1667, 0.1667, 0.243], ["C", 0.3333, 0.5, 0.243], ["C", 0.5, 0.8333, 0.243], ["C", 0.5, 0.3333, 0.243], ["C", 0.6667, 0.6667, 0.243], ["C", 0.8333, 0.0, 0.243], ["C", 0.6667, 0.1667, 0.243], ["C", 0.8333, 0.5, 0.243], ["C", 0.0, 0.8333, 0.243], ["C", 0.0, 0.3333, 0.243], ["H", 0.1667, 0.6667, 0.2673], ["H", 0.3333, 0.0, 0.2673], ["H", 0.1667, 0.1667, 0.2673], ["H", 0.3333, 0.5, 0.2673], ["H", 0.5, 0.8333, 0.2673], ["H", 0.5, 0.3333, 0.2673], ["H", 0.6667, 0.6667, 0.2673], ["H", 0.8333, 0.0, 0.2673], ["H", 0.6667, 0.1667, 0.2673], ["H", 0.8333, 0.5, 0.2673], ["H", 0.0, 0.8333, 0.2673], ["H", 0.0, 0.3333, 0.2673], ["Ta", 0.166, 0.5015, 0.9394], ["O", 0.7062, 0.7223, 0.8023], ["O", 0.2601, 0.6512, 0.8562], ["O", 0.6595, 0.831, 0.6585], ["Be", 0.7196, 0.8607, 0.9278], ["O", 0.5228, 0.0442, 0.6591], ["Be", 0.8752, 0.7417, 0.6875], ["O", 0.4354, 0.6624, 0.8123], ["N", 0.985, 0.0362, 0.8614], ["Ta", 0.9525, 0.4373, 0.7872], ["Be", 0.551, 0.9629, 0.8762], ["Ta", 0.7112, 0.063, 0.8138], ["Ta", 0.1678, 0.9438, 0.716], ["O", 0.4692, 0.4758, 0.6581], ["Ta", 0.4448, 0.1624, 0.8377], ["O", 0.003, 0.5129, 0.9615], ["N", 0.8577, 0.5276, 0.8074], ["O", 0.818, 0.5419, 0.9155], ["Ta", 0.9703, 0.8492, 0.8571], ["Be", 0.3159, 0.7147, 0.8919], ["Ta", 0.8616, 0.5144, 0.8516], ["O", 0.489, 0.3653, 0.9158], ["N", 0.1383, 0.3209, 0.6627], ["N", 0.2271, 0.8696, 0.6678], ["N", 0.1449, 0.8398, 0.9579], ["O", 0.5432, 0.1034, 0.8688], ["Ta", 0.3792, 0.0009, 0.7802], ["O", 0.2983, 0.55, 0.9038], ["Be", 0.9277, 0.4048, 0.7239], ["N", 0.0126, 0.6898, 0.8703], ["Be", 0.432, 0.2196, 0.7295], ["O", 0.979, 0.8205, 0.811], ["Be", 0.281, 0.7523, 0.6819], ["N", 0.0374, 0.8887, 0.9051], ["N", 0.6627, 0.9256, 0.8519], ["Be", 0.6515, 0.7936, 0.7769], ["O", 0.5225, 0.5044, 0.9653], ["O", 0.8454, 0.6418, 0.6596], ["O", 0.7472, 0.7401, 0.7043], ["O", 0.8142, 0.1763, 0.9607], ["N", 0.1703, 0.3475, 0.9614], ["Be", 0.456, 0.3426, 0.677], ["Ta", 0.6196, 0.583, 0.7298], ["O", 0.8369, 0.4756, 0.7085], ["N", 0.5532, 0.0993, 0.8094], ["O", 0.3077, 0.3998, 0.7851], ["O", 0.4858, 0.6319, 0.702], ["Be", 0.3802, 0.0424, 0.6739], ["N", 0.1995, 0.3368, 0.8473], ["Be", 0.204, 0.3911, 0.8116], ["Be", 0.6557, 0.2444, 0.8863], ["Be", 0.1239, 0.4701, 0.6743], ["N", 0.2984, 0.6302, 0.6618], ["O", 0.3745, 0.0746, 0.7097], ["Be", 0.6735, 0.3429, 0.7033], ["O", 0.7957, 0.0057, 0.9102], ["N", 0.6549, 0.3369, 0.9618], ["Be", 0.1639, 0.7456, 0.7689], ["N", 0.5266, 0.6576, 0.7562], ["Be", 0.1466, 0.1758, 0.8711], ["O", 0.8734, 0.2455, 0.8099], ["Be", 0.6825, 0.163, 0.6716], ["Be", 0.7768, 0.4925, 0.9493], ["Be", 0.8298, 0.9983, 0.8762], ["Be", 0.4317, 0.9781, 0.9256], ["Ta", 0.6206, 0.5269, 0.8906], ["O", 0.5162, 0.0264, 0.9586], ["N", 0.7124, 0.9705, 0.7771], ["Be", 0.3573, 0.2151, 0.9032], ["O", 0.8219, 0.1598, 0.6588], ["Be", 0.8582, 0.4979, 0.6715], ["O", 0.4538, 0.332, 0.8189], ["Be", 0.8449, 0.1771, 0.922], ["Be", 0.2839, 0.6679, 0.8189], ["Be", 0.9168, 0.6192, 0.734], ["Ta", 0.7042, 0.0688, 0.7363], ["Be", 0.3742, 0.3678, 0.8484], ["O", 0.3423, 0.1963, 0.9642], ["N", 0.7713, 0.7056, 0.8605], ["O", 0.676, 0.1951, 0.7065], ["O", 0.719, 0.2109, 0.9135], ["Ta", 0.0134, 0.7039, 0.9164], ["O", 0.3197, 0.6563, 0.9635], ["O", 0.4014, 0.2018, 0.7644], ["O", 0.3015, 0.728, 0.7182], ["N", 0.5348, 0.3776, 0.7119], ["Ta", 0.0171, 0.1443, 0.6856], ["O", 0.9943, 0.4943, 0.6579], ["Be", 0.6383, 0.7937, 0.6912], ["O", 0.1417, 0.4975, 0.8054], ["O", 0.0792, 0.452, 0.7094], ["Ta", 0.1422, 0.4457, 0.8723], ["N", 0.0428, 0.5915, 0.7544], ["O", 0.188, 0.1862, 0.9102], ["O", 0.9551, 0.409, 0.8578], ["O", 0.6051, 0.889, 0.7156], ["O", 0.8533, 0.3037, 0.7531], ["O", 0.0247, 0.0268, 0.963], ["O", 0.3528, 0.0668, 0.9162], ["O", 0.6788, 0.8161, 0.9628], ["Be", 0.4044, 0.5707, 0.6729], ["Ta", 0.6069, 0.7173, 0.8394], ["Be", 0.3812, 0.3037, 0.7871], ["O", 0.6676, 0.6932, 0.9175], ["Be", 0.1187, 0.2563, 0.9294], ["N", 0.0356, 0.3282, 0.9099], ["O", 0.5138, 0.024, 0.7509], ["O", 0.4447, 0.8712, 0.9012], ["O", 0.8812, 0.1173, 0.7162], ["N", 0.4919, 0.5376, 0.8621], ["Be", 0.674, 0.1981, 0.9481], ["Be", 0.8336, 0.6757, 0.7933], ["Be", 0.4544, 0.7318, 0.7246], ["O", 0.3379, 0.2161, 0.8677], ["Ta", 0.1663, 0.0084, 0.9371], ["O", 0.7855, 0.6207, 0.7554], ["N", 0.1744, 0.9054, 0.7608], ["O", 0.2893, 0.7873, 0.7927], ["N", 0.2729, 0.0279, 0.8176], ["N", 0.6673, 0.3868, 0.8674], ["Be", 0.1563, 0.5924, 0.7276], ["O", 0.3728, 0.1897, 0.6596], ["O", 0.8074, 0.6456, 0.9643], ["Be", 0.1239, 0.9264, 0.7968], ["O", 0.6979, 0.3446, 0.6599], ["Be", 0.498, 0.3431, 0.9518], ["N", 0.1244, 0.0894, 0.7119], ["Be", 0.4155, 0.566, 0.7831], ["Be", 0.6578, 0.656, 0.9528], ["O", 0.1692, 0.6701, 0.9129], ["O", 0.975, 0.9862, 0.6589], ["O", 0.99, 0.7568, 0.7109]]}, "structure_after_r2scan": {"lattice_angstrom": [[9.228, 5.328, 0.0], [-9.228, 5.328, 0.0], [0.0, 0.0, 44.041]], "sites_fractional": [["Si", 0.0015, 0.4986, 0.6205], ["Si", 0.1778, 0.8377, 0.6278], ["Si", 0.9959, 0.9947, 0.6211], ["Si", 0.1628, 0.3278, 0.6233], ["Si", 0.3255, 0.6584, 0.6233], ["Si", 0.3396, 0.1689, 0.622], ["Si", 0.4962, 0.4946, 0.6205], ["Si", 0.6643, 0.8308, 0.6226], ["Si", 0.5044, 0.003, 0.622], ["Si", 0.6724, 0.333, 0.6215], ["Si", 0.8353, 0.6614, 0.6221], ["Si", 0.8336, 0.164, 0.6216], ["C", 0.1665, 0.669, 0.6087], ["C", 0.3357, 0.0008, 0.6088], ["C", 0.1676, 0.1633, 0.6091], ["C", 0.3305, 0.4954, 0.6076], ["C", 0.4964, 0.8305, 0.6091], ["C", 0.5047, 0.3333, 0.6076], ["C", 0.6672, 0.6634, 0.6089], ["C", 0.8318, 0.9971, 0.6073], ["C", 0.6694, 0.1666, 0.6071], ["C", 0.8348, 0.4982, 0.6069], ["C", 0.0039, 0.831, 0.6103], ["C", 0.0001, 0.331, 0.6074], ["Si", 0.167, 0.6683, 0.5657], ["Si", 0.3329, 0.9993, 0.5656], ["Si", 0.167, 0.1664, 0.5655], ["Si", 0.3321, 0.4991, 0.5651], ["Si", 0.4988, 0.8327, 0.5657], ["Si", 0.5011, 0.3332, 0.5648], ["Si", 0.6669, 0.6662, 0.5654], ["Si", 0.8327, 0.9995, 0.5649], ["Si", 0.6672, 0.1668, 0.5647], ["Si", 0.8334, 0.4995, 0.5646], ["Si", 0.0016, 0.8326, 0.566], ["Si", 0.0002, 0.3328, 0.5649], ["C", 0.1667, 0.5, 0.5509], ["C", 0.3333, 0.8333, 0.5509], ["C", 0.1667, 1.0, 0.5509], ["C", 0.3333, 0.3333, 0.5509], ["C", 0.5, 0.6667, 0.5509], ["C", 0.5, 0.1667, 0.5509], ["C", 0.6667, 0.5, 0.5509], ["C", 0.8333, 0.8333, 0.5509], ["C", 0.6667, 1.0, 0.5509], ["C", 0.8333, 0.3333, 0.5509], ["C", 0.0, 0.6667, 0.5509], ["C", 0.0, 0.1667, 0.5509], ["Si", 0.1667, 0.5, 0.5079], ["Si", 0.3333, 0.8333, 0.5079], ["Si", 0.1667, 1.0, 0.5079], ["Si", 0.3333, 0.3333, 0.5079], ["Si", 0.5, 0.6667, 0.5079], ["Si", 0.5, 0.1667, 0.5079], ["Si", 0.6667, 0.5, 0.5079], ["Si", 0.8333, 0.8333, 0.5079], ["Si", 0.6667, 1.0, 0.5079], ["Si", 0.8333, 0.3333, 0.5079], ["Si", 0.0, 0.6667, 0.5079], ["Si", 0.0, 0.1667, 0.5079], ["C", 0.1667, 0.6667, 0.4936], ["C", 0.3333, 0.0, 0.4936], ["C", 0.1667, 0.1667, 0.4936], ["C", 0.3333, 0.5, 0.4936], ["C", 0.5, 0.8333, 0.4936], ["C", 0.5, 0.3333, 0.4936], ["C", 0.6667, 0.6667, 0.4936], ["C", 0.8333, 0.0, 0.4936], ["C", 0.6667, 0.1667, 0.4936], ["C", 0.8333, 0.5, 0.4936], ["C", 0.0, 0.8333, 0.4936], ["C", 0.0, 0.3333, 0.4936], ["Si", 0.1667, 0.6667, 0.4507], ["Si", 0.3333, 0.0, 0.4507], ["Si", 0.1667, 0.1667, 0.4507], ["Si", 0.3333, 0.5, 0.4507], ["Si", 0.5, 0.8333, 0.4507], ["Si", 0.5, 0.3333, 0.4507], ["Si", 0.6667, 0.6667, 0.4507], ["Si", 0.8333, 0.0, 0.4507], ["Si", 0.6667, 0.1667, 0.4507], ["Si", 0.8333, 0.5, 0.4507], ["Si", 0.0, 0.8333, 0.4507], ["Si", 0.0, 0.3333, 0.4507], ["C", 1.0, 0.5, 0.4366], ["C", 0.1667, 0.8333, 0.4366], ["C", 0.0, 0.0, 0.4366], ["C", 0.1667, 0.3333, 0.4366], ["C", 0.3333, 0.6667, 0.4366], ["C", 0.3333, 0.1667, 0.4366], ["C", 0.5, 0.5, 0.4366], ["C", 0.6667, 0.8333, 0.4366], ["C", 0.5, 1.0, 0.4366], ["C", 0.6667, 0.3333, 0.4366], ["C", 0.8333, 0.6667, 0.4366], ["C", 0.8333, 0.1667, 0.4366], ["Si", 1.0, 0.5, 0.3936], ["Si", 0.1667, 0.8333, 0.3936], ["Si", 0.0, 0.0, 0.3936], ["Si", 0.1667, 0.3333, 0.3936], ["Si", 0.3333, 0.6667, 0.3936], ["Si", 0.3333, 0.1667, 0.3936], ["Si", 0.5, 0.5, 0.3936], ["Si", 0.6667, 0.8333, 0.3936], ["Si", 0.5, 1.0, 0.3936], ["Si", 0.6667, 0.3333, 0.3936], ["Si", 0.8333, 0.6667, 0.3936], ["Si", 0.8333, 0.1667, 0.3936], ["C", 0.1667, 0.6667, 0.3792], ["C", 0.3333, 0.0, 0.3792], ["C", 0.1667, 0.1667, 0.3792], ["C", 0.3333, 0.5, 0.3792], ["C", 0.5, 0.8333, 0.3792], ["C", 0.5, 0.3333, 0.3792], ["C", 0.6667, 0.6667, 0.3792], ["C", 0.8333, 0.0, 0.3792], ["C", 0.6667, 0.1667, 0.3792], ["C", 0.8333, 0.5, 0.3792], ["C", 0.0, 0.8333, 0.3792], ["C", 0.0, 0.3333, 0.3792], ["H", 0.1667, 0.6667, 0.3549], ["H", 0.3333, 0.0, 0.3549], ["H", 0.1667, 0.1667, 0.3549], ["H", 0.3333, 0.5, 0.3549], ["H", 0.5, 0.8333, 0.3549], ["H", 0.5, 0.3333, 0.3549], ["H", 0.6667, 0.6667, 0.3549], ["H", 0.8333, 0.0, 0.3549], ["H", 0.6667, 0.1667, 0.3549], ["H", 0.8333, 0.5, 0.3549], ["H", 0.0, 0.8333, 0.3549], ["H", 0.0, 0.3333, 0.3549], ["Si", 0.0002, 0.5022, 0.9994], ["Si", 0.1614, 0.8324, 0.9975], ["Si", 0.0019, 0.0051, 0.0002], ["Si", 0.1676, 0.3346, 0.9993], ["Si", 0.3333, 0.6672, 0.0003], ["Si", 0.333, 0.172, 0.0012], ["Si", 0.4995, 0.5002, 0.0026], ["Si", 0.6676, 0.8328, 1.0], ["Si", 0.4987, 0.0036, 0.9972], ["Si", 0.6633, 0.334, 0.0009], ["Si", 0.83, 0.6652, 0.0019], ["Si", 0.8288, 0.1669, 0.9984], ["C", 0.166, 0.669, 0.0135], ["C", 0.3307, 0.9997, 0.0123], ["C", 0.1662, 0.1691, 0.0151], ["C", 0.3328, 0.5012, 0.0147], ["C", 0.5008, 0.8368, 0.0123], ["C", 0.4989, 0.3341, 0.0162], ["C", 0.6659, 0.6682, 0.0158], ["C", 0.8329, 0.0022, 0.013], ["C", 0.6639, 0.1662, 0.0139], ["C", 0.8341, 0.5003, 0.0146], ["C", 0.9977, 0.8344, 0.0136], ["C", 0.9978, 0.3333, 0.0128], ["Si", 0.1662, 0.6673, 0.0567], ["Si", 0.3329, 0.9994, 0.0562], ["Si", 0.1666, 0.1674, 0.0574], ["Si", 0.3328, 0.4998, 0.0573], ["Si", 0.5002, 0.8344, 0.0564], ["Si", 0.4996, 0.333, 0.058], ["Si", 0.6665, 0.6671, 0.0579], ["Si", 0.8333, 0.0006, 0.0566], ["Si", 0.6658, 0.1661, 0.0568], ["Si", 0.8338, 0.4996, 0.0573], ["Si", 1.0, 0.8336, 0.0568], ["Si", 0.9992, 0.3331, 0.0565], ["C", 0.1667, 0.5, 0.0713], ["C", 0.3333, 0.8333, 0.0713], ["C", 0.1667, 1.0, 0.0713], ["C", 0.3333, 0.3333, 0.0713], ["C", 0.5, 0.6667, 0.0713], ["C", 0.5, 0.1667, 0.0713], ["C", 0.6667, 0.5, 0.0713], ["C", 0.8333, 0.8333, 0.0713], ["C", 0.6667, 1.0, 0.0713], ["C", 0.8333, 0.3333, 0.0713], ["C", 0.0, 0.6667, 0.0713], ["C", 0.0, 0.1667, 0.0713], ["Si", 0.1667, 0.5, 0.1143], ["Si", 0.3333, 0.8333, 0.1143], ["Si", 0.1667, 1.0, 0.1143], ["Si", 0.3333, 0.3333, 0.1143], ["Si", 0.5, 0.6667, 0.1143], ["Si", 0.5, 0.1667, 0.1143], ["Si", 0.6667, 0.5, 0.1143], ["Si", 0.8333, 0.8333, 0.1143], ["Si", 0.6667, 1.0, 0.1143], ["Si", 0.8333, 0.3333, 0.1143], ["Si", 0.0, 0.6667, 0.1143], ["Si", 0.0, 0.1667, 0.1143], ["C", 0.1667, 0.6667, 0.1287], ["C", 0.3333, 0.0, 0.1287], ["C", 0.1667, 0.1667, 0.1287], ["C", 0.3333, 0.5, 0.1287], ["C", 0.5, 0.8333, 0.1287], ["C", 0.5, 0.3333, 0.1287], ["C", 0.6667, 0.6667, 0.1287], ["C", 0.8333, 0.0, 0.1287], ["C", 0.6667, 0.1667, 0.1287], ["C", 0.8333, 0.5, 0.1287], ["C", 0.0, 0.8333, 0.1287], ["C", 0.0, 0.3333, 0.1287], ["Si", 0.1667, 0.6667, 0.1715], ["Si", 0.3333, 0.0, 0.1715], ["Si", 0.1667, 0.1667, 0.1715], ["Si", 0.3333, 0.5, 0.1715], ["Si", 0.5, 0.8333, 0.1715], ["Si", 0.5, 0.3333, 0.1715], ["Si", 0.6667, 0.6667, 0.1715], ["Si", 0.8333, 0.0, 0.1715], ["Si", 0.6667, 0.1667, 0.1715], ["Si", 0.8333, 0.5, 0.1715], ["Si", 0.0, 0.8333, 0.1715], ["Si", 0.0, 0.3333, 0.1715], ["C", 1.0, 0.5, 0.1857], ["C", 0.1667, 0.8333, 0.1857], ["C", 0.0, 0.0, 0.1857], ["C", 0.1667, 0.3333, 0.1857], ["C", 0.3333, 0.6667, 0.1857], ["C", 0.3333, 0.1667, 0.1857], ["C", 0.5, 0.5, 0.1857], ["C", 0.6667, 0.8333, 0.1857], ["C", 0.5, 1.0, 0.1857], ["C", 0.6667, 0.3333, 0.1857], ["C", 0.8333, 0.6667, 0.1857], ["C", 0.8333, 0.1667, 0.1857], ["Si", 1.0, 0.5, 0.2287], ["Si", 0.1667, 0.8333, 0.2287], ["Si", 0.0, 0.0, 0.2287], ["Si", 0.1667, 0.3333, 0.2287], ["Si", 0.3333, 0.6667, 0.2287], ["Si", 0.3333, 0.1667, 0.2287], ["Si", 0.5, 0.5, 0.2287], ["Si", 0.6667, 0.8333, 0.2287], ["Si", 0.5, 1.0, 0.2287], ["Si", 0.6667, 0.3333, 0.2287], ["Si", 0.8333, 0.6667, 0.2287], ["Si", 0.8333, 0.1667, 0.2287], ["C", 0.1667, 0.6667, 0.243], ["C", 0.3333, 0.0, 0.243], ["C", 0.1667, 0.1667, 0.243], ["C", 0.3333, 0.5, 0.243], ["C", 0.5, 0.8333, 0.243], ["C", 0.5, 0.3333, 0.243], ["C", 0.6667, 0.6667, 0.243], ["C", 0.8333, 0.0, 0.243], ["C", 0.6667, 0.1667, 0.243], ["C", 0.8333, 0.5, 0.243], ["C", 0.0, 0.8333, 0.243], ["C", 0.0, 0.3333, 0.243], ["H", 0.1667, 0.6667, 0.2673], ["H", 0.3333, 0.0, 0.2673], ["H", 0.1667, 0.1667, 0.2673], ["H", 0.3333, 0.5, 0.2673], ["H", 0.5, 0.8333, 0.2673], ["H", 0.5, 0.3333, 0.2673], ["H", 0.6667, 0.6667, 0.2673], ["H", 0.8333, 0.0, 0.2673], ["H", 0.6667, 0.1667, 0.2673], ["H", 0.8333, 0.5, 0.2673], ["H", 0.0, 0.8333, 0.2673], ["H", 0.0, 0.3333, 0.2673], ["Ta", 0.1743, 0.5056, 0.9382], ["O", 0.6995, 0.7084, 0.8023], ["O", 0.2722, 0.6616, 0.8551], ["O", 0.6584, 0.8276, 0.6585], ["Be", 0.7061, 0.8402, 0.9283], ["O", 0.5218, 0.0403, 0.6591], ["Be", 0.8727, 0.732, 0.6875], ["O", 0.4334, 0.6543, 0.8109], ["N", 0.97, 0.0305, 0.8619], ["Ta", 0.9495, 0.427, 0.7882], ["Be", 0.5476, 0.9564, 0.8754], ["Ta", 0.7053, 0.0544, 0.8141], ["Ta", 0.1641, 0.937, 0.7156], ["O", 0.4674, 0.4705, 0.658], ["Ta", 0.4399, 0.1501, 0.8366], ["O", 0.0061, 0.5131, 0.9609], ["N", 0.8593, 0.5236, 0.8075], ["O", 0.8232, 0.5386, 0.9161], ["Ta", 0.9667, 0.848, 0.858], ["Be", 0.321, 0.7189, 0.892], ["Ta", 0.8695, 0.5143, 0.8521], ["O", 0.4876, 0.3603, 0.9163], ["N", 0.1373, 0.3165, 0.6625], ["N", 0.226, 0.864, 0.6676], ["N", 0.1447, 0.8389, 0.9578], ["O", 0.5507, 0.0997, 0.8665], ["Ta", 0.3743, 0.9892, 0.7789], ["O", 0.3137, 0.566, 0.903], ["Be", 0.9327, 0.4092, 0.7264], ["N", 0.0145, 0.6918, 0.8705], ["Be", 0.4287, 0.2102, 0.7289], ["O", 0.9723, 0.8154, 0.8114], ["Be", 0.28, 0.7467, 0.6818], ["N", 0.0352, 0.8872, 0.9054], ["N", 0.6526, 0.9135, 0.8517], ["Be", 0.6456, 0.7826, 0.7775], ["O", 0.5194, 0.4994, 0.9655], ["O", 0.8437, 0.6353, 0.6594], ["O", 0.7458, 0.7327, 0.7038], ["O", 0.8035, 0.1623, 0.9613], ["N", 0.1699, 0.3478, 0.9606], ["Be", 0.4561, 0.3371, 0.6766], ["Ta", 0.6171, 0.5759, 0.7293], ["O", 0.8351, 0.4696, 0.7088], ["N", 0.5516, 0.094, 0.8068], ["O", 0.3047, 0.3885, 0.785], ["O", 0.4855, 0.6271, 0.7016], ["Be", 0.3777, 0.0363, 0.6737], ["N", 0.2007, 0.3262, 0.8473], ["Be", 0.2023, 0.3803, 0.8114], ["Be", 0.6527, 0.2362, 0.8861], ["Be", 0.121, 0.464, 0.6742], ["N", 0.2967, 0.6249, 0.6617], ["O", 0.3709, 0.0671, 0.7093], ["Be", 0.6734, 0.3374, 0.7045], ["O", 0.7762, 0.9838, 0.9105], ["N", 0.6538, 0.3354, 0.962], ["Be", 0.1563, 0.7335, 0.7683], ["N", 0.5231, 0.6488, 0.7558], ["Be", 0.1162, 0.175, 0.8731], ["O", 0.8695, 0.2368, 0.8106], ["Be", 0.681, 0.1604, 0.6718], ["Be", 0.7799, 0.4895, 0.9497], ["Be", 0.8108, 0.98, 0.8759], ["Be", 0.4316, 0.9788, 0.9259], ["Ta", 0.6183, 0.5167, 0.8905], ["O", 0.5119, 0.0254, 0.9593], ["N", 0.7072, 0.9609, 0.7778], ["Be", 0.3576, 0.2104, 0.9028], ["O", 0.8212, 0.1568, 0.6591], ["Be", 0.8555, 0.4902, 0.6716], ["O", 0.4541, 0.3201, 0.8174], ["Be", 0.7919, 0.1233, 0.9261], ["Be", 0.2869, 0.6656, 0.8178], ["Be", 0.9132, 0.6125, 0.7338], ["Ta", 0.7019, 0.0619, 0.7363], ["Be", 0.3749, 0.3541, 0.848], ["O", 0.3402, 0.1947, 0.9641], ["N", 0.7681, 0.7062, 0.8613], ["O", 0.6723, 0.1882, 0.707], ["O", 0.7002, 0.1905, 0.9146], ["Ta", 0.0156, 0.7028, 0.9173], ["O", 0.3232, 0.6565, 0.9633], ["O", 0.3946, 0.189, 0.7634], ["O", 0.3005, 0.7209, 0.7183], ["N", 0.5332, 0.3703, 0.7119], ["Ta", 0.0152, 0.1417, 0.6856], ["O", 0.9938, 0.491, 0.658], ["Be", 0.638, 0.7873, 0.691], ["O", 0.1415, 0.4884, 0.8056], ["O", 0.078, 0.4435, 0.7095], ["Ta", 0.1592, 0.4544, 0.8704], ["N", 0.0376, 0.5778, 0.7535], ["O", 0.1875, 0.1827, 0.9087], ["O", 0.9677, 0.4142, 0.8568], ["O", 0.6062, 0.882, 0.7157], ["O", 0.8493, 0.2958, 0.7537], ["O", 0.0231, 0.0239, 0.9631], ["O", 0.3513, 0.0637, 0.9161], ["O", 0.6737, 0.807, 0.9631], ["Be", 0.4022, 0.5646, 0.6728], ["Ta", 0.6008, 0.7057, 0.8393], ["Be", 0.3775, 0.2918, 0.7863], ["O", 0.6629, 0.6803, 0.9182], ["Be", 0.1257, 0.2602, 0.9285], ["N", 0.0637, 0.3424, 0.9067], ["O", 0.5053, 0.005, 0.7499], ["O", 0.4459, 0.8742, 0.9017], ["O", 0.8786, 0.1091, 0.7167], ["N", 0.491, 0.5244, 0.861], ["Be", 0.6615, 0.1933, 0.9494], ["Be", 0.8301, 0.6689, 0.7939], ["Be", 0.4542, 0.7251, 0.7248], ["O", 0.3614, 0.2194, 0.8679], ["Ta", 0.1638, 0.0066, 0.9373], ["O", 0.7831, 0.6147, 0.755], ["N", 0.1674, 0.8933, 0.7602], ["O", 0.2826, 0.7756, 0.7917], ["N", 0.267, 0.0143, 0.8172], ["N", 0.6782, 0.3867, 0.8689], ["Be", 0.1574, 0.584, 0.7275], ["O", 0.371, 0.1843, 0.6595], ["O", 0.8064, 0.6418, 0.9645], ["Be", 0.1183, 0.9147, 0.7968], ["O", 0.6981, 0.3388, 0.6597], ["Be", 0.4962, 0.3403, 0.9523], ["N", 0.1211, 0.0834, 0.7118], ["Be", 0.4105, 0.5552, 0.7825], ["Be", 0.6557, 0.647, 0.9536], ["O", 0.1722, 0.6724, 0.9122], ["O", 0.976, 0.9877, 0.6587], ["O", 0.988, 0.7487, 0.7105]]}, "definitions": "The barrier for holes is the channel's valence edge less the insulator's, and that for electrons is the insulator's conduction edge less the channel's. By our own rule, the glass's valence edge passes over one filled level for every 20 anions, which in oxides usually puts it 0.2 to 0.7 eV under the highest, and with nitrogen can put it further. Its conduction edge passes over up to as many empty levels that are spread over fewer than ten atoms.", "run_times": ["r²SCAN and HSE06 on the channel's crystal (8 atoms): 8 s on 16 vCPUs (Intel Xeon).", "melt, quench and vibrations of the glass with PET-MAD, 6 runs (129 atoms): 2,980 to 4,821 s each on 4 vCPUs (AMD EPYC).", "r²SCAN relaxation of the glass in the DFT code, 6 runs (129 atoms): 177 to 605 s each on 16 vCPUs (AMD EPYC, Intel Xeon).", "levels of the glass in the DFT code, once with HSE06 and twice with dielectric-dependent PBE0, 6 runs (129 atoms): 220 to 922 s each on 16 vCPUs (AMD EPYC, Intel Xeon).", "melt and quench of the insulator on the channel with PET-MAD, 10 runs (300 atoms): 934 to 1,247 s each on 16 vCPUs (AMD EPYC, Intel Xeon).", "r²SCAN relaxation of the stack in the DFT code, 10 runs (396 atoms): 188 to 365 s each on 16 vCPUs (AMD EPYC, Intel Xeon)."]}